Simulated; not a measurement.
{"formula": "Hf2Co2Ag", "space_group": "P4/mbm", "property": "Bader charges", "method": {"name": "r²SCAN, with Bader's analysis of the density", "program": "our DFT code", "known_error": "In our tests on over 100 crystals, our DFT code's and VASP's mean charges of an element differed by 0.01 e in the median, and by about 0.3 e at most, in perchlorates, where our DFT code's match a calculation with all the electrons."}, "notes": ["A Bader charge is not an oxidation state: in a salt it's usually smaller, and in an alloy it also counts how the atoms share the space.", "Our own script averages the atoms' charges, and gives any maximum of the density on a bond between two like atoms of a non-metal or metalloid to those atoms.", "Electrons between the atoms, as in an electride, count as an atom's unless the density has a maximum there.", "The values leave out spin–orbit coupling.", "The remaining notes are on the crystal's structure and ground state.", "r²SCAN puts the magnetic metals Cr, Fe and Co too low in energy beside many of their compounds, so one that has been made can seem unstable, most of all where that element is among its competing phases.", "r²SCAN can give a metal moments that are too large, or that the real one lacks, and can choose the wrong order."], "values": {"mean_charges_e": {"Hf": 1.51, "Co": -1.13, "Ag": -0.76}, "mean_basin_volumes_Å3": {"Hf": 14.0, "Co": 16.3, "Ag": 20.5}}, "structure": {"cell": {"a": 7.088, "c": 3.228}, "sites": [["Hf", "4g", 0.1733, 0.6733, 0], ["Co", "4h", 0.3797, 0.8797, 0.5], ["Ag", "2b", 0, 0, 0.5]], "relaxed_in": "r²SCAN", "starting_structure": "a calculated one from the Alexandria database"}, "ground_state": {"method": "r²SCAN", "program": "our DFT code", "energy_above_hull_meV_per_atom": 159, "magnetic_order": "antiferromagnetic"}, "run_times": {"this_property": ["Our DFT code, r²SCAN single point with Bader charges (10 atoms, 550 k-points, spin-polarised): 2.8 min on 16 vCPUs (Intel Xeon)."]}}